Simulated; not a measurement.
{"formula": "K4Ce3AcSe8", "space_group": "R-3m", "property": "magnetic ordering temperature, exchange couplings and magnons", "method": {"name": "r²SCAN+rVV10 fit to collinear orders' energies, with a classical Monte Carlo", "program": "The DFT code and UppASD 6.0.2", "known_error": "Our tests had too few crystals with such spins to give its error."}, "notes": ["These values belong to the calculated collinear order, which may well not be the real one, and another order would have others.", "The couplings are from the energies of collinear orders, with the relaxed crystal held. 11 runs were made, in cells of up to 32 atoms. The k-meshes have 24 to 50 points.", "The Curie–Weiss temperature is much rougher than an ordering temperature, and can have the wrong sign where couplings compete.", "With the same couplings, quantum spins S would have mean-field and Curie–Weiss temperatures (S + 1)/S times as large as these classical ones.", "The remaining notes are on the crystal's structure and ground state.", "r²SCAN leaves the 4f electron of trivalent Ce at the Fermi level, which can make an insulator a metal. A partly filled 4f shell has several states in r²SCAN, and a calculation can end in one that is up to 0.1 eV per atom above the lowest.", "r²SCAN+rVV10 can choose the wrong magnetic order, or give one to a crystal that really has none."], "caution": "Some of these results are doubtful; see the notes after them.", "values": {"curie_temperature_K": null}, "structure": {"cell": {"a": 8.831, "c": 22.626}, "sites": [["K", "3a", 0, 0, 0], ["K", "9e", 0.5, 0, 0], ["Ce", "9d", 0.5, 0, 0.5], ["Ac", "3b", 0, 0, 0.5], ["Se", "6c", 0, 0, 0.2375], ["Se", "18h", 0.1622, 0.8378, 0.0943]], "relaxed_in": "r²SCAN+rVV10", "starting_structure": "a calculated one from the Alexandria database"}, "ground_state": {"method": "r²SCAN+rVV10", "program": "dft", "energy_above_hull_meV_per_atom": 4, "magnetic_order": "ferrimagnetic", "kind_of_order_is_decided_in_this_method": false}, "notes_on_the_results": {"notes": ["Because of the f moments of Ce, none of the figures below is given as a value.", "They are fitted to E = −Σ J e·e over pairs of unit vectors, so a positive J favours parallel spins. There are 5 couplings, out to 8.8 Å, which take in those of longer bonds. Of the couplings, 1 is too small to tell from none, and taken as none. The fit misses the energies by 0.01 meV per spin, where those energies span 0.37 meV per spin. The spins are Ce 1.0 μB, by the orders' net moments. Spin–orbit coupling is left out, and the functional describes the f moments of Ce badly, so what follows may be far from the truth. One of the orders lies 0.13 meV per spin below the calculated order.", "The chief couplings in meV, each with the first atom's number of such neighbours and how their spins lie: Ce–Ce −0.13 (4 at 4.42 Å, 67% opposed), +0.04 (4 at 7.65 Å, 67% opposed), −0.02 (6 at 8.83 Å, parallel).", "All of one atom's couplings add up to: Ce +0.01 meV. In such a sum each counts as positive where it favours this order. In the model, parallel spins lie 0.25 meV per spin above this order, with the structure held.", "Cooled in UppASD, the model ends in a spiral or canted state, 0.23 meV per spin below this order. That gain is 97.6% of the cooled state's energy. In that state the Ce–Ce pairs at 4.42 Å that are parallel in this order have a mean cosine of −0.50, and the Ce–Ce pairs at 7.65 Å that are opposed in this order have a mean cosine of +1.00.", "In a classical Monte Carlo (UppASD) the cooled state orders at 0.67 K, against 1.8 K in mean field. That state isn't the collinear order that was calculated. In one direction its order has next to no stiffness, since its layers or chains are hardly coupled or since couplings cancel, and a lone layer or chain of such spins never quite orders. So the Monte Carlo's figure is only an estimate: the temperature at which the order spreads across the finite sample that was simulated, or across one of its layers. Whether and where the real crystal orders would depend on its anisotropy and on quantum fluctuations, which are left out. The Curie–Weiss temperature is −1.9 K for these classical spins. In a ferrimagnet the Curie–Weiss temperature describes only the susceptibility far above the transition, and says little about the transition itself.", "The remaining notes are on the crystal's structure and ground state.", "The magnetic order is undecided, since the lowest states are too close to rank with confidence.", "Beside the open 4f shell of trivalent Ce, the gap in r²SCAN+rVV10 usually opens at the 4f levels, and one of this size was typically a third of HSE06's in our tests."]}, "run_times": {"this_property": ["r²SCAN+rVV10 single point, 11 runs (spin-polarised): from 91 s (16 atoms, 50 k-points) to 9.8 min (32 atoms, 24 k-points) on 16 vCPUs (Intel Xeon), summing to 57 min.", "UppASD, classical Heisenberg Monte Carlo temperature scan with the model's ground state (3 spins and 21 couplings per cell, supercells of some thousands of spins): 1.7 min on 16 vCPUs (AMD EPYC).", "Together these used 16 vCPU-hours."]}}